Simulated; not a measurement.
{"formula": "La2Mg3Zn3Ge3", "space_group": "P-62m", "property": "electric field gradients and quadrupole couplings", "method": {"name": "r²SCAN", "program": "dft", "known_error": "In our tests on 74 crystals, 83 quadrupole couplings of various elements lay typically 10% from the measured ones, and within 25% four times in five, though small ones can be far off."}, "notes": ["The gradients are for atoms at rest. Vzz is the tensor's principal value of largest size. A coupling is the size of eQVzz/h, for the isotope's tabulated quadrupole moment Q (Stone, IAEA, INDC(NDS)-0833, 2021)."], "caution": "Some of these results are doubtful; see the notes after them.", "values": {"sites": {"La": {"Vzz_1e21_V_per_m2": -7.37, "asymmetry": 0.0, "Vzz_axis": "along c", "isotope": "139La", "quadrupole_coupling_size_MHz": 36.7, "highest_NQR_line_MHz": 7.87}, "Mg": {"Vzz_1e21_V_per_m2": -1.0, "asymmetry": 0.48, "isotope": "25Mg", "quadrupole_coupling_size_MHz": 4.81, "highest_NQR_line_MHz": 1.39}, "Zn": {"Vzz_1e21_V_per_m2": 0.69, "asymmetry": 0.86, "isotope": "67Zn", "quadrupole_coupling_size_MHz": 2.02, "highest_NQR_line_MHz": 0.548}, "Ge": {"Vzz_1e21_V_per_m2": -5.59, "asymmetry": 0.07, "isotope": "73Ge", "quadrupole_coupling_size_MHz": 26.5, "highest_NQR_line_MHz": 4.41}}}, "structure": {"cell": {"a": 7.947, "c": 4.172}, "sites": [["La", "2c", "1/3", "2/3", 0], ["Mg", "3g", 0.2765, 0, 0.5], ["Zn", "3f", 0.8095, 0, 0], ["Ge", "3g", 0.6161, 0, 0.5]], "relaxed_in": "r²SCAN", "starting_structure": "a calculated one, made by putting other elements into a structure from the Materials Project or the Crystallography Open Database and relaxing it with the learned potential PET-OMat"}, "ground_state": {"method": "r²SCAN", "program": "dft", "energy_above_hull_meV_per_atom": 0, "magnetic_order": "none"}, "notes_on_the_results": {"notes": ["At Mg, Zn and Ge, a coarser mesh of k-points may change the gradient by up to a quarter, or by 0.04 × 10²¹ V/m² where it is small.", "Where the asymmetry is near 1, Vzz's sign and axis say little."]}, "run_times": {"this_property": ["r²SCAN single point with electric field gradients, 2 runs (11 atoms): 37 s (588 k-points) and 50 s (960 k-points) on 4 vCPUs (AMD EPYC)."]}}